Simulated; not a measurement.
{"formula": "AuCrSe2", "space_group": "R-3m", "property": "lattice thermal conductivity", "of": {"temperature_K": 300}, "method": {"name": "the phonons' Boltzmann equation by relaxation times, with three-phonon and isotope scattering but none by spins, and wave-like tunnelling between branches, on forces from r²SCAN", "program": "The DFT code and phono3py 4.13, with our own scripts for the force constants", "known_error": "In our tests near 300 K, some in PBEsol, crystals that were too anharmonic for this method or had imaginary modes came out at 0.3 to 4 times the measured value."}, "notes": ["The crystal is taken as perfectly ordered, and any mixing of its elements on one kind of site, as in a solid solution, would usually lower the conductivity, and greatly if their masses differ widely.", "The forces are those of the antiferromagnetic state that was calculated, at 0 K. Heat that the spins carry is left out, and so is their scattering of phonons. That scattering would lower the lattice's part, above all where the spins are disordered. In our test at 300 K, MnF₂, MnO and MnTe, and NiO and Fe₂O₃ with a U, came out at 0.7 to 1.4 times their measured conductivities, but Cr₂O₃ at 3.4 times.", "Wavevectors q are in the reciprocal axes of the conventional cell.", "The values leave out spin–orbit coupling.", "The remaining notes are on the crystal's structure and ground state.", "With spin–orbit coupling a gap in r²SCAN is usually too narrow, so it needn't be nearer the real one than the gap without.", "r²SCAN can choose the wrong magnetic order, or give one to a crystal that really has none."], "caution": "Some of these results are doubtful; see the notes after them.", "values": {"conductivity_W_per_m_K": null}, "structure": {"cell": {"a": 3.727, "c": 22.434}, "sites": [["Au", "3a", 0, 0, 0], ["Cr", "3b", 0, 0, 0.5], ["Se", "6c", 0, 0, 0.1076]], "relaxed_in": "r²SCAN", "starting_structure": "a calculated one from the Alexandria database"}, "ground_state": {"method": "r²SCAN", "program": "dft", "energy_above_hull_meV_per_atom": 0, "magnetic_order": "antiferromagnetic"}, "notes_on_the_results": {"notes": ["The conductivity isn't settled, since the fitted force constants give imaginary phonons, among them one of 5i cm⁻¹ at q = (0, 1/2, 1) (in the Brillouin zone of R-3m), moving the atoms mostly perpendicular to c, with 97% of its kinetic energy on Au, which may be the fit's error or a real instability.", "With the imaginary modes simply left out, phono3py gives 4.9 W/(m K) at 300 K, as a mean over directions, with principal values from 4.6 to 5.7. That is by relaxation times and tunnelling, and without four-phonon scattering. It may be far off, and counts as no value. In our test in DFT, five real crystals with modes of up to 110i cm⁻¹ came out at 0.3 to 1.9 times their measured conductivities.", "Its harmonic spectrum, by frozen waves, leaves it unsettled whether any mode is imaginary. The lowest came out at 1i cm⁻¹ at q = (0, 1/2, 1).", "The remaining notes are on the crystal's structure and ground state.", "Without a U, the gap in r²SCAN of a compound with moments on an open d shell can be several times too narrow."]}, "run_times": {"this_property": ["Drawing of randomly displaced supercells: 1 s on 4 vCPUs (AMD EPYC).", "r²SCAN single point, 80 runs (spin-polarised): from 15 s (24 atoms, 18 k-points) to 72 s (40 atoms, 24 k-points) on 16 vCPUs (AMD EPYC), summing to 38 min.", "r²SCAN single point, 2 runs (24 atoms, 10 k-points, spin-polarised): 33 to 35 s each on 4 vCPUs (AMD EPYC).", "PBEsol+U single point, 13 runs (8 atoms, spin-polarised): from 5 s (25 k-points, light settings) to 16 s (64 k-points) on 4 vCPUs (AMD EPYC), summing to 2.3 min.", "PBEsol+U search for the lowest filling of the orbitals, 2 runs (8 atoms, 16 k-points, spin-polarised, light settings): 5 s each on 4 vCPUs (AMD EPYC).", "PBEsol+U relaxation (8 atoms, 128 k-points, spin-polarised, 5 steps): 21 s on 4 vCPUs (AMD EPYC).", "PBEsol+U single point with band energies, 3 runs (8 atoms, 200 k-points, spin-polarised): from 17 s (bands at 22 k-points) to 29 s (bands at 89 k-points) on 4 vCPUs (AMD EPYC), summing to 64 s.", "PBEsol+U DFPT permittivity and Born charges with their ground state (8 atoms, 169 k-points, further k-points of its own for the field's response, spin-polarised): 54 s on 16 vCPUs (AMD EPYC).", "phono3py, harmonic phonons, after a fit of force constants to given forces (4 atoms, 3,969 q-points): 30 s on 16 vCPUs (AMD EPYC).", "phono3py, phonon Boltzmann transport by relaxation times with three-phonon scattering, after a fit of force constants to given forces (4 atoms, 3,969 q-points): 3.2 min on 16 vCPUs (AMD EPYC).", "Together these used 12 vCPU-hours."]}}